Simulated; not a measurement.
{"formula": "Ba4YMn3O12", "space_group": "R-3m", "property": "lattice thermal conductivity", "of": {"temperature_K": 600}, "method": {"name": "the phonons' Boltzmann equation with three-phonon, four-phonon and isotope scattering but none by electrons or spins, and wave-like tunnelling between branches, on forces from r²SCAN+U", "program": "The DFT code, phono3py 4.13 and FourPhonon 1.3, with our own scripts for the force constants", "known_error": "In our test on six metals, against the lattice's part in published calculations that have the electrons' scattering, three came within 15% and three were about 2 to 4 times too high, and four carbides and nitrides that we checked for their high values were 4 to 9 times too high."}, "notes": ["The crystal is taken as perfectly ordered, and any mixing of its elements on one kind of site, as in a solid solution, would usually lower the conductivity, and greatly if their masses differ widely.", "The conductivity is a mean over directions, for the perfect lattice as it is at 0 K, whether or not that survives to this temperature.", "The force constants were fitted to the forces in 36 randomly displaced supercells, without the long-range forces of Born charges, which need a gap.", "The strongest bonds set the cubic forces' share, which says little of a loosely held atom.", "The carriers' medians are weighted by the heat that each mode carries, and that of the free path needn't be the product of the other two. These medians follow whichever modes still carry the heat, so more scattering can raise them.", "Branches are counted from the lowest at each wavevector.", "The phonons' mesh has 441 wavevectors, and a listed mode's share of the heat is that of all its equivalent wavevectors together. The modes nearest Γ also stand for the longer waves that the mesh misses, so their shares, and those of the lowest frequencies, depend on the mesh. The four-phonon rates are sampled at random, so the lifetime and share of a mode that is scattered mostly that way can be far off.", "Tunnelling between branches is in the conductivity, and is left out of the shares of the heat and of the medians.", "An element's sites are numbered in the order in which the structure lists them.", "The heat capacity and the diffusivity too are the vibrations' alone.", "The supercells' electrons are smeared by 0.2 eV, which weakens any anomaly that comes from the Fermi surface.", "Wavevectors q are in the reciprocal axes of the conventional cell.", "The remaining notes are on the crystal's structure and ground state.", "r²SCAN+U can choose the wrong magnetic order, or give one to a crystal that really has none."], "caution": "Some of these results are doubtful; see the notes after them.", "structure": {"cell": {"a": 5.81, "c": 28.509}, "sites": [["Ba", "6c", 0, 0, 0.1304], ["Ba", "6c", 0, 0, 0.2834], ["Y", "3a", 0, 0, 0], ["Mn", "3b", 0, 0, 0.5], ["Mn", "6c", 0, 0, 0.4114], ["O", "18h", 0.1462, 0.8538, 0.4579], ["O", "18h", 0.1548, 0.8452, 0.622]], "relaxed_in": "r²SCAN+U (U = 1.7 eV on Mn)", "starting_structure": "a guess, made by putting other elements into another crystal's structure, and relaxing or resizing it with learned potentials"}, "values": {"conductivity_W_per_m_K": 1.2, "conductivity_by_axis_W_per_m_K": {"a": 1.1, "b": 1.1, "c": 1.4}, "isotopically_pure_conductivity_W_per_m_K": 1.2, "conductivity_in_100_nm_grains_W_per_m_K": 1.2, "conductivity_by_axis_within_one_100_nm_grain_W_per_m_K": {"a": 1.1, "b": 1.1, "c": 1.3}, "frequency_below_which_heat_is_carried_in_100_nm_grains_cm-1": {"50%": 66, "90%": 254}, "percent_of_heat_by_the_lowest_three_branches_in_100_nm_grains": 51, "lattice_thermal_diffusivity_mm2_per_s": 0.43, "isochoric_heat_capacity_MJ_per_m3_K": 2.81, "heat_carriers": {"median_free_path_nm": 3.8, "median_speed_km_per_s": 2.3, "median_lifetime_ps": 2.0, "percent_of_heat_capacity_that_carries_half_the_heat": 1.2}, "frequency_below_which_heat_is_carried_cm-1": {"50%": 59, "90%": 247}, "percent_of_heat_by_frequency_cm-1": {"0 to 50": 28, "50 to 100": 35, "100 to 150": 12, "150 to 200": 11, "200 to 250": 5, "250 to 300": 2, "300 to 350": 2, "350 to 400": 2, "over 400": 4}, "percent_of_heat_by_branch": {"1": 15, "2": 19, "3": 21, "4": 2, "5": 1, "6": 1, "7 to 60": 40}, "modes_that_carry_the_most_heat": [{"branch": 3, "at": "q = (1/7, 0, 0)", "equivalent_wavevectors": 6, "frequency_cm-1": 50, "speed_km_per_s": 4.4, "lifetime_ps": 5.1, "percent_of_heat": 5.5}, {"branch": 3, "at": "q = (1/7, 0, 1/3)", "equivalent_wavevectors": 6, "frequency_cm-1": 52, "speed_km_per_s": 4.2, "lifetime_ps": 4.4, "percent_of_heat": 3.8}, {"branch": 2, "at": "q = (1/7, 0, 0)", "equivalent_wavevectors": 6, "frequency_cm-1": 30, "speed_km_per_s": 3.0, "lifetime_ps": 7.0, "percent_of_heat": 3.5}, {"branch": 3, "at": "q = (0, 1/7, 1/3)", "equivalent_wavevectors": 6, "frequency_cm-1": 53, "speed_km_per_s": 4.2, "lifetime_ps": 3.9, "percent_of_heat": 3.3}, {"branch": 3, "at": "q = (0, 0, 1/3)", "equivalent_wavevectors": 2, "frequency_cm-1": 22, "speed_km_per_s": 5.4, "lifetime_ps": 18, "percent_of_heat": 3.2}, {"branch": 2, "at": "q = (0, 1/7, 1/3)", "equivalent_wavevectors": 6, "frequency_cm-1": 31, "speed_km_per_s": 2.9, "lifetime_ps": 6.4, "percent_of_heat": 2.6}, {"branch": 1, "at": "q = (0, 1/7, 1/3)", "equivalent_wavevectors": 6, "frequency_cm-1": 29, "speed_km_per_s": 3.0, "lifetime_ps": 4.1, "percent_of_heat": 1.8}, {"branch": 2, "at": "q = (1/7, 0, 1/3)", "equivalent_wavevectors": 6, "frequency_cm-1": 32, "speed_km_per_s": 3.0, "lifetime_ps": 3.8, "percent_of_heat": 1.7}], "heat_capacity_weighted_anharmonic_linewidth_percent_of_frequency": 5.2, "cubic_forces_at_classical_thermal_displacements_percent_of_harmonic": 24, "four_phonon_percent_of_heat_carrying_phonons_scattering": 21, "tunnelling_percent_of_conductivity": 35}, "ground_state": {"method": "r²SCAN+U", "program": "dft", "energy_above_hull_meV_per_atom": 12, "magnetic_order": "antiferromagnetic", "kind_of_order_is_decided_in_this_method": false}, "notes_on_the_results": {"notes": ["The forces are those of the antiferromagnetic state that was calculated, at 0 K. Its spins or orbitals then have less symmetry than the crystal, so the fit averages the force constants over their domains, and misses the harmonic forces by 3.8%. Heat that the spins carry is left out, and so is their scattering of phonons. That scattering would lower the lattice's part, above all where the spins are disordered.", "In r²SCAN+U the crystal has no gap, or one of under 0.1 eV. Heat that electrons carry, which is most of a good metal's, is left out, and so is their scattering of phonons. In our test, InAs, InSb and black phosphorus, whose calculated gaps are under 0.1 eV, came within 13% of their measured conductivities. Cu, TiC and θ-TaN came within 15% of the lattice's part in published calculations that have that scattering, but W was 4 times as high. Al was about 2 to 3.5 times as high as published even without it. TiN, HfN, TaC and NbC, which were checked for their high values, were 4 to 9 times as high as published lattice parts.", "The conductivity would be 20% higher without four-phonon scattering, and 1% lower in the relaxation-time approximation.", "Our own correction for the longest sound waves, which phono3py's mesh samples poorly, gives 7% of the conductivity.", "The grains' walls are taken to scatter every phonon. The conductivity in grains includes 0.43 W/(m K) of tunnelling, which was calculated again with the walls' scattering added to the modes' widths. The values by axis within one grain include tunnelling.", "Tunnelling isn't calculated again for the mean values without four-phonon scattering and with one isotope of each element, but is held at 0.43 W/(m K).", "By the fitted force constants, the lowest optical mode at Γ is 69 cm⁻¹, moving the atoms mostly perpendicular to c, with 45% of its kinetic energy on O (42% on O2), 44% on Ba (35% on Ba2) and 10% on Mn (10% on Mn2); and the lowest mode of the waves that double the cell, at q = (0, 0, 3/2), is 37 cm⁻¹, moving the atoms mostly perpendicular to c, with 45% of its kinetic energy on Ba (40% on Ba2), 27% on O (22% on O2), 14% on Y and 14% on Mn (14% on Mn2). Under 40 cm⁻¹ the fit can be off by tens of cm⁻¹, and can hide a weak instability. A mode can be low because its atoms are heavy, so these shares needn't show which atom is held most loosely.", "At 600 K its phonons are strongly damped. Heat then also shifts their frequencies, which is left out, and can change the value by a third or more.", "A separate calculation of its harmonic spectrum, by frozen waves, found no imaginary mode at its own wavevectors.", "The remaining notes are on the crystal's structure and ground state.", "The magnetic order is undecided, since the lowest states are too close to rank with confidence.", "In its magnetic order, a distortion strains the crystal by up to 0.5% and shifts atoms by up to 0.02 Å, which is averaged out in the structure that is given.", "The ground state's Fermi level lies about 0.1 eV below a gap of about 2.8 eV, with 2 holes between them for every 40 atoms. A functional without exact exchange, or a high symmetry, can spread out a carrier that the real crystal traps.", "The crystal comes out as a metal with its U, which suits insulators: a U favours moments, and an order of charges or orbitals that would open a gap can be missed."]}, "run_times": {"this_property": ["Drawing of randomly displaced supercells: 4 s on 4 vCPUs (AMD EPYC).", "r²SCAN+U single point, 37 runs (spin-polarised): from 4.4 min (120 atoms, 18 k-points) to 54 min (160 atoms, 18 k-points) on 16 vCPUs, summing to 10 h.", "r²SCAN+U single point, 3 runs (spin-polarised): from 13 min to 46 min (both of those: 200 atoms, 32 k-points) on 32 vCPUs (AMD EPYC), summing to 77 min.", "phono3py and FourPhonon, phonon Boltzmann transport with three-phonon scattering and randomly sampled four-phonon processes, after a fit of force constants to given forces (20 atoms, 441 three-phonon q-points): 7.9 min on 16 vCPUs (AMD EPYC).", "Together these used 204 vCPU-hours."]}}